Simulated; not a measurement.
{"formula": "SrV2SiO8", "space_group": "P-3", "property": "band gap", "method": {"name": "HSE06, without phonons or spin–orbit coupling, but for the values that name the coupling", "program": "dft"}, "values": {"band_gap_eV": 4.72, "gap_type": "indirect", "valence_top_at": "A", "conduction_bottom_at": "M", "least_direct_gap_eV": 4.81, "least_direct_gap_at": "Γ", "band_gap_with_spin_orbit_eV": 4.72}, "structure": {"cell": {"a": 5.228, "c": 6.648}, "sites": [["Sr", "1a", 0, 0, 0], ["V", "2d", "1/3", "2/3", 0.2662], ["Si", "1b", 0, 0, 0.5], ["O", "2d", "1/3", "2/3", 0.019], ["O", "6g", 0.1029, 0.3061, 0.3401]], "relaxed_in": "r²SCAN", "starting_structure": "a calculated one from the Alexandria database"}, "ground_state": {"method": "r²SCAN", "program": "dft", "energy_above_hull_meV_per_atom": 50, "band_gap_eV": 3.53, "magnetic_order": "none"}, "notes_on_the_results": {"notes": ["Spin–orbit coupling doesn't change the gap in r²SCAN on this structure, and so is taken not to change HSE06's."], "on_the_method": {"known_error": "In our tests on 35 oxides of early transition metals to which it gave over 4 eV, HSE06's gap was always wider than the measured one, mostly an edge of absorption, by 1.0 eV on average."}}, "run_times": {"this_property": ["HSE06 single point with band energies (12 atoms, 36 k-points, bands at 6 k-points): 12 s on 16 vCPUs (AMD EPYC).", "r²SCAN+SOC single point with band energies (12 atoms, 72 k-points, with a search for the band edges over many further k-points): 8 s on 16 vCPUs (AMD EPYC).", "Together these used 5.3 vCPU-minutes.", "Of these, the runs added for a study of the band edges with spin–orbit coupling (methods run: r²SCAN+SOC) used 2.1 vCPU-minutes.", "A calculation may also rest on runs that weren't added for it."]}}